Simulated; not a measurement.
{"formula": "Y3IrSn3", "space_group": "C2/m", "property": "Mössbauer parameters", "of": {"nucleus": "119Sn"}, "method": {"name": "r²SCAN", "program": "dft", "known_error": "In our tests its isomer shifts missed 27 measured ones by 0.12 mm/s on average, and its splittings were typically a quarter off, and too large for tin(II)."}, "notes": ["The parameters are for atoms at rest. Velocities are for the γ ray of 23.87 keV. The splitting has the sign of eQVzz, for the excited level's tabulated quadrupole moment Q of −132 mb (Stone, IAEA, INDC(NDS)-0833, 2021). A site's number counts its element's sites in the structure's order.", "The isomer shift is against CaSnO₃ or SnO₂, from the density at the nucleus by a straight line that is fitted to the measured shifts of 27 sites. How well it ranks similar crystals hasn't been tested.", "Spin–orbit coupling is left out, which can move the gradients at and beside Ir and Sn. In our tests it moved some heavy elements' by next to nothing, and Bi's in Bi₂Se₃ by over half."], "structure": {"cell": {"a": 11.084, "b": 4.475, "c": 14.956, "beta": 109.23}, "sites": [["Y", "4i", 0.02, 0, 0.3802], ["Y", "4i", 0.0994, 0, 0.9226], ["Y", "4i", 0.2368, 0, 0.2423], ["Ir", "4i", 0.2554, 0, 0.618], ["Sn", "4i", 0.3514, 0, 0.4664], ["Sn", "4i", 0.3739, 0, 0.9235], ["Sn", "4i", 0.4793, 0, 0.766]], "relaxed_in": "r²SCAN", "starting_structure": "a calculated one from the Alexandria database"}, "values": {"sites": {"Sn1": {"isomer_shift_mm_per_s": 1.68, "quadrupole_splitting_mm_per_s": -1.41, "Vzz_1e21_V_per_m2": 16.6, "asymmetry": 0.42, "Vzz_axis": "at 77° to its shortest bond (to Ir)"}, "Sn2": {"isomer_shift_mm_per_s": 1.9, "quadrupole_splitting_mm_per_s": 1.03, "Vzz_1e21_V_per_m2": -12.2, "asymmetry": 0.35, "Vzz_axis": "along b"}, "Sn3": {"isomer_shift_mm_per_s": 1.76, "quadrupole_splitting_mm_per_s": -1.15, "Vzz_1e21_V_per_m2": 13.8, "asymmetry": 0.14, "Vzz_axis": "towards a neighbouring Sn"}}, "mean_isomer_shift_mm_per_s": 1.78}, "ground_state": {"method": "r²SCAN", "program": "dft", "energy_above_hull_meV_per_atom": 20, "magnetic_order": "none"}, "notes_on_the_results": {"notes": ["By Löwdin's projections, Sn1's valence shell holds 1.36 s and 2.94 p electrons, of which the p orbital along the axis of Vzz holds 0.87 electrons, and the two across it 1.04 each on average; Sn2's valence shell holds 1.35 s and 3.07 p electrons, of which the p orbital along the axis of Vzz holds 1.15 electrons, and the two across it 0.96 each on average; Sn3's valence shell holds 1.33 s and 3.14 p electrons, of which the p orbital along the axis of Vzz holds 0.91 electrons, and the two across it 1.12 each on average. These counts move charge from anions to cations, so they compare only between sites with like neighbours, and to about 0.03 electron. In our tests such counts followed large changes of a gradient, but not always those of about 10%. In a few test crystals an s electron was worth about +3.6 mm/s of shift, and a p electron −0.4."]}, "run_times": {"this_property": ["r²SCAN single point with electric field gradients, 2 runs (14 atoms): 18 s (288 k-points) and 20 s (576 k-points) on 16 vCPUs (AMD EPYC).", "r²SCAN single point (14 atoms, 288 k-points): 28 s on 16 vCPUs (AMD EPYC).", "Together these used 18 vCPU-minutes."]}}